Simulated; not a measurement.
{"formula": "Tb2Cu2In", "space_group": "P4/mbm", "property": "surface energy and work function", "of": {"face": "(1 1 0)", "termination": "half a plane of In, with Tb at 0.81 Å beneath it as cut"}, "method": {"name": "r²SCAN on a slab", "program": "our DFT code", "known_error": "In our r²SCAN tests, work functions were 0.2 eV too low on average and up to 0.7 (37 faces of 16 crystals), and five elements' mean surface energies within 21% of measurement; compounds' are untested."}, "notes": ["The surface stress is rough: in our test on one face of a metal, it went from 0.8 to 1.9 N/m with the mesh and the thickness.", "The cut leaves half of one plane on each side, and a face that ends in a whole plane can have very different values.", "The cut breaks 20.2 Tb–In (3.34 Å), 10.1 Cu–In (3.00 Å) and 10.1 Tb–Cu (2.88 Å) bonds per nm², for the two new faces together.", "The slab is bare and stoichiometric. A learned potential (PET-OMat) chose its cut and starting positions, from which r²SCAN relaxed it. A reconstruction may have been missed, and no other thickness was tried.", "The remaining notes are on the crystal's structure and ground state.", "Tb is calculated as trivalent, with its 4f electrons held in the core, so their moment and levels are left out. Its PAW file is pslibrary's, regenerated with an added f projector that was set by agreement with VASP."], "structure": {"cell": {"a": 7.516, "c": 3.723}, "sites": [["Tb", "4g", 0.1739, 0.6739, 0], ["Cu", "4h", 0.3808, 0.8808, 0.5], ["In", "2b", 0, 0, 0.5]], "relaxed_in": "r²SCAN", "starting_structure": "a calculated one from the Materials Project", "slab": {"atoms": 30, "thickness_A": 15.9, "surface_cell": {"a": 3.72, "b": 10.63, "gamma": 90.0}}}, "values": {"surface_energy_J_per_m2": 1.37, "work_function_eV": 3.86, "tensile_surface_stress_averaged_over_directions_N_per_m": 0.6, "outer_atoms_move_out_from_slab_middle_A": {"In": -0.21}}, "ground_state": {"method": "r²SCAN", "program": "our DFT code", "energy_above_hull_meV_per_atom": 0, "magnetic_order_without_4f_moments": "none"}, "notes_on_the_results": {"notes": ["Another cut of this face gives 1.34 J/m², as the mean of its two sides.", "Another cut of this face gives 1.37 J/m², as the mean of its two sides."]}, "run_times": {"this_property": ["The learned potential PET-OMat, first guess at the structure, which DFT may not use (10 atoms): 9 s on 4 vCPUs (Intel Xeon).", "The learned potential PET-OMat, screening and relaxations of candidate slabs, 3 runs (at most 112 atoms): from 28 s (1 face) to 3.0 min (10 faces) on 16 vCPUs, summing to 4.3 min.", "Our DFT code, r²SCAN relaxation in a fixed cell, 5 runs (cell with vacuum): from 52 s (20 atoms, 50 k-points, 5 steps) to 6.5 min (60 atoms, 20 k-points, 5 steps) on 16 vCPUs (Intel Xeon), summing to 14 min.", "Our DFT code, r²SCAN single point, 9 runs: from 17 s (10 atoms, 1,170 k-points) to 6.8 min (60 atoms, 45 k-points, cell with vacuum) on 16 vCPUs, summing to 16 min.", "Together these used 8.9 vCPU-hours.", "These runs were for 5 cuts of its faces together."]}}